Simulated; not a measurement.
{"formula": "TmRu2", "space_group": "P6_3/mmc", "property": "relaxed structure and formation energy", "method": {"name": "r²SCAN", "program": "our DFT code", "known_error": "On compounds of trivalent lanthanides with 4f in the core in our tests, it missed measured volumes by 1.5% and five formation enthalpies by 0.1 eV per atom on average. Its competing phases and elements may have used one too. Put on one zero, their energies agreed within 0.13 meV per atom in nine of ten, but about one magnetic run in fifty ended in another state."}, "notes": ["A learned potential took the relaxation's first steps, and DFT finished it. No distortion of lower symmetry was looked for, except any that an order of spins or orbitals brings, so the crystal may be unstable against one.", "The hull is built from a list of measured and predicted phases of these elements, in the same method. Most of those were relaxed by a learned potential and then loosely by DFT, which in a few left the potential's cell as it was.", "The states at the Fermi level are averaged over about 0.1 eV.", "A label such as Ru1 counts that element's sites, in the structure's order.", "The formation energy is relative to hcp Tm (taken without spin, though weak 5d moments would lower it by about 25 meV per atom) and hcp Ru.", "Tm is calculated as trivalent, with its 4f electrons held in the core, so their moment and levels are left out. Its PAW file is pslibrary's, regenerated with an added f projector that was set by agreement with VASP.", "Holding 4f in the core leaves false steps in formation energy from one lanthanide to the next. The energy above the hull mostly cancels these steps. A frozen 4f shell overstates the lanthanides' contraction. In our r²SCAN tests against measured cells, insulators' volumes were typically 2% too large with Pr or Nd and 1 to 2% too small with Dy to Tm, against 0.5% too large with Y, La or Lu."], "caution": "Some of these results are doubtful; see the notes after them.", "structure": {"cell": {"a": 5.182, "c": 8.835}, "sites": [["Tm", "4f", "1/3", "2/3", 0.0676], ["Ru", "2a", 0, 0, 0], ["Ru", "6h", 0.8289, 0.6578, 0.25]], "relaxed_in": "r²SCAN", "before_relaxation": {"source": "a calculated one from the Materials Project", "space_group": "P6_3/mmc", "cell": {"a": 5.242, "c": 8.871}, "sites": [["Tm", "4f", "1/3", "2/3", 0.0667], ["Ru", "2a", 0, 0, 0], ["Ru", "6h", 0.8287, 0.6574, 0.25]]}}, "values": {"formation_energy_eV_per_atom": -0.412, "energy_above_hull_meV_per_atom": 0, "band_gap_eV": 0.0, "states_at_fermi_level_per_eV_per_atom": 0.99, "unenhanced_sommerfeld_coefficient_mJ_per_K2_per_mol_of_atoms": 2.34, "density_g_per_cm3": 12.0, "volume_Å3_per_atom": 17.12, "magnetic_order_without_4f_moments": "ferromagnetic", "kind_of_order_is_decided_in_this_method": false, "net_moment_without_4f_moments_μB_per_formula_unit": 0.15, "dimensions_of_bonding": 3, "is_polar": false, "nearest_neighbours_Å": {"Ru–Ru": 2.52, "Tm–Ru": 3.05}, "neighbours": {"Tm": "12 Ru (9 at 3.05 and 3 at 3.16 Å) and 4 Tm at 3.22 Å", "Ru1": "6 Ru at 2.69 Å and 6 Tm at 3.05 Å [icosahedron]", "Ru2": "6 Ru (2 at 2.52, 2 at 2.66 and 2 at 2.69 Å) and 6 Tm (4 at 3.05 and 2 at 3.16 Å) [icosahedron]"}, "lowest_mixture_of_other_formulas": [{"formula": "TmRu", "space_group": "Pm-3m", "share_of_atoms": 0.667, "formation_energy_eV_per_atom": -0.479, "structure_is_by_analogy": true}, {"formula": "Ru", "share_of_atoms": 0.333}], "energy_above_that_mixture_meV_per_atom": -93}, "notes_on_the_results": {"notes": ["Its moments are too faint for the states to be ranked, so the kind of order isn't decided.", "Learned potentials relaxed some other structures of this formula and put them higher, and DFT didn't calculate them, so one may still be lower. The nearest is in space group Fd-3m, and is estimated to lie about 35 meV per atom higher.", "The relaxed crystal is itself among the listed phases, one from the Materials Project, and the Materials Project or the COD lists a sample in its space group.", "DFT often gives a metal weak moments, outside its 4f shells, that the real one lacks, so this one's may not be real."]}, "run_times": {"relaxation_and_ground_state": ["The learned potential PET-OMat, first guess at the structure, which DFT may not use (12 atoms): 15 s on 4 vCPUs (Intel Xeon).", "Our DFT code, r²SCAN single point, 8 runs (12 atoms): from 11 s (320 k-points, light settings) to 43 s (320 k-points, spin-polarised, light settings) on 4 vCPUs (AMD EPYC), summing to 3.6 min.", "Our DFT code, r²SCAN single point, 3 runs (12 atoms, spin-polarised): from 17 s (600 k-points) to 42 s (320 k-points, light settings) on 16 vCPUs (AMD EPYC), summing to 79 s.", "Our DFT code, r²SCAN relaxation, 3 runs (12 atoms, spin-polarised): from 17 s (245 k-points, 5 steps) to 30 s (600 k-points, 4 steps) on 16 vCPUs (AMD EPYC), summing to 67 s.", "Our DFT code, r²SCAN single point with band energies (12 atoms, 600 k-points, bands at 125 k-points, spin-polarised): 31 s on 16 vCPUs (AMD EPYC).", "Together these used 63 vCPU-minutes."]}}